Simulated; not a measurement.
{"formula": "Mg2Rh5GaB2", "space_group": "P4/mbm", "property": "Seebeck coefficient against doping and temperature", "of": {"carriers": "electrons"}, "method": {"name": "Boltzmann equation at a constant relaxation time, on r²SCAN's bands with spin–orbit coupling", "program": "The DFT code and BoltzTraP2 26.3.1", "known_error": "In our tests on six undoped semimetals at 300 K, it had the wrong sign in four, and missed the measured coefficients by 9 to 177 μV/K. In later tests with the DFT code on ScAs and WSi₂, whose bands overlap by over 1 eV, it had the right signs, and missed their small coefficients by up to 7 μV/K. Our only test on a doped crystal whose bands overlap by over 0.1 eV in r²SCAN was Cu₃SbSe₄, which is really a semiconductor, and there it missed measured coefficients by up to 340 μV/K. Our checks add no k-points between the lines that a note describes, so a value can occasionally be off by several times what they show, above all where many bands cross near an edge, as in a supercell."}, "notes": ["Each mass is that of one parabolic band with as many electrons and the same conductivity or Seebeck coefficient. Those are of the electrons alone, and count the undoped crystal's own among them. The Seebeck mass is null where no such band was found.", "The values without an axis are for grains of all orientations side by side.", "While one sign of carrier conducts, the coefficient depends on how the relaxation time changes with energy, and not on its length. The second set of values has scattering in proportion to the density of states, which in doped crystals missed measurements by more, nearly always falling short, and sometimes had the wrong sign. Among undoped semimetals it had the measured sign in CoSi, NbP, NbAs, TaAs and ScAs, but on r²SCAN's bands not in Fe₂VAl.", "Doping only moves the Fermi level in the static crystal's bands, which is crude at 10²¹ per cm³. Phonon drag and polarons are left out, and whether the crystal can be so doped or so heated isn't calculated."], "caution": "Some of these results are doubtful; see the notes after them.", "values": {"net_doping_per_cm3": [1e+18, 1e+19, 1e+20, 1e+21], "seebeck_coefficient_microvolt_per_K": {"300 K": [10, 10, 10, 10], "600 K": [18, 18, 18, 20], "900 K": [25, 25, 25, 28]}, "seebeck_coefficient_with_scattering_by_density_of_states_microvolt_per_K": {"300 K": [7, 7, 7, 4], "600 K": [12, 12, 12, 12], "900 K": [16, 16, 16, 18]}, "seebeck_coefficient_by_axis_microvolt_per_K": {"a": {"300 K": [5, 5, 6, 8], "600 K": [9, 9, 10, 13], "900 K": [12, 12, 12, 16]}, "c": {"300 K": [14, 14, 13, 11], "600 K": [24, 24, 24, 25], "900 K": [34, 34, 34, 36]}}, "conductivity_over_relaxation_time_1e18_per_ohm_m_s": {"300 K": [330, 330, 330, 310], "600 K": [330, 330, 330, 310], "900 K": [320, 320, 320, 300]}, "conductivity_over_relaxation_time_by_axis_1e18_per_ohm_m_s": {"a": {"300 K": [210, 210, 210, 200], "600 K": [200, 200, 200, 200], "900 K": [200, 200, 200, 190]}, "c": {"300 K": [570, 570, 560, 520], "600 K": [570, 570, 570, 530], "900 K": [580, 580, 570, 530]}}, "undoped_seebeck_coefficient_microvolt_per_K": {"300 K": 10, "600 K": 18, "900 K": 25}, "undoped_seebeck_coefficient_with_scattering_by_density_of_states_microvolt_per_K": {"300 K": 7, "600 K": 12, "900 K": 16}, "undoped_seebeck_coefficient_by_axis_microvolt_per_K": {"a": {"300 K": 5, "600 K": 9, "900 K": 12}, "c": {"300 K": 14, "600 K": 24, "900 K": 34}}, "undoped_conductivity_over_relaxation_time_1e18_per_ohm_m_s": {"300 K": 330, "600 K": 330, "900 K": 320}, "undoped_conductivity_over_relaxation_time_by_axis_1e18_per_ohm_m_s": {"a": {"300 K": 210, "600 K": 200, "900 K": 200}, "c": {"300 K": 570, "600 K": 570, "900 K": 580}}, "undoped_carriers_of_each_sign_per_cm3": {"300 K": 6.4e+21, "600 K": 6.5e+21, "900 K": 6.5e+21}, "fermi_level_above_the_conduction_band_bottom_eV": {"300 K": [0.91, 0.91, 0.91, 0.96], "600 K": [0.91, 0.91, 0.91, 0.96], "900 K": [0.91, 0.91, 0.92, 0.96]}, "conductivity_mass_in_electron_masses": {"300 K": [1.7, 1.7, 1.7, 1.7], "600 K": [1.7, 1.7, 1.7, 1.7], "900 K": [1.7, 1.7, 1.7, 1.8]}, "seebeck_mass_in_electron_masses": {"300 K": [null, null, null, null], "600 K": [null, null, null, null], "900 K": [null, null, null, null]}, "overlap_of_these_bands_eV": 1.47}, "structure": {"cell": {"a": 9.333, "c": 2.91}, "sites": [["Mg", "4g", 0.1758, 0.6758, 0], ["Rh", "2c", 0, 0.5, 0.5], ["Rh", "8j", 0.0711, 0.2152, 0.5], ["Ga", "2a", 0, 0, 0], ["B", "4g", 0.3736, 0.8736, 0]], "relaxed_in": "r²SCAN", "starting_structure": "a calculated one from the Materials Cloud three-dimensional crystals database, as copied in the data set Massive Atomic Diversity"}, "ground_state": {"method": "r²SCAN", "program": "dft", "energy_above_hull_meV_per_atom": 0, "magnetic_order": "none"}, "notes_on_the_results": {"notes": ["The undoped crystal's own electrons and holes change the coefficient by 10 μV/K or more up to 10²¹ per cm³ at 300 K, up to 10²¹ at 600 K and up to 10²¹ at 900 K, and the second set's often at heavier doping and lower temperature too. Those values, of which some even have their sign reversed, hang on the overlap, and on giving electrons and holes the same relaxation time. r²SCAN can close a real gap.", "The bands have an overlap of 1.47 eV, against an overlap of 1.43 eV without spin–orbit coupling. A narrow gap or an overlap can change much with the method, and these results with it.", "Within 0.3 eV of their bottom, the conduction bands have minima at a point near k = (0.42, 0.42, 0.12) (8 valleys). Here k is in the reciprocal axes of the conventional cell. Valleys with a barrier of under 15 meV between them count as one. Where two bands cross, the interpolation can make the crossing look like a valley.", "The sums count the calculated bands' states within 1.2 eV of the band edges, with BoltzTraP2's limit on the Fermi function's argument (fd._FD_XMAX) set to 60. For the second set, our script finds the mean squared velocity at each energy in bins of 0.005 meV, on up to eight randomly shifted k-meshes.", "BoltzTraP2 interpolated the bands from 1,579 k-points that symmetry leaves distinct, and misses further points in and around the overlap by about 5 meV. The crystal's lattice planes lie up to 9.3 Å apart, so each k-point near a band edge was put on a line of 12 across the zone, at right angles to those planes. As a check, the sums were repeated with lines of half as many, and on a coarser mesh of the interpolated bands, each time with other random shifts. That changes the given tables of Seebeck coefficients and conductivities by 3% or less, with a coefficient's size taken as at least 86 μV/K and at most 500.", "If the real crystal has a gap, even HSE06 may leave it too narrow or closed, since the structure was relaxed without one, which can move the bonds that set it.", "The undoped values hang on the overlap, and the coefficient above all on the assumption that electrons and holes have the same relaxation time.", "No doping that was calculated gives the coefficient the carriers' own sign, so they have no power factor."]}, "run_times": {"this_property": ["r²SCAN+SOC single point with band energies, 6 runs (20 atoms, 224 k-points): from 40 s (bands at 27 k-points) to 89 s (bands at 126 k-points) on 16 vCPUs (AMD EPYC), summing to 7.5 min.", "r²SCAN+SOC single point with band energies, 6 runs (20 atoms, 224 k-points): from 2.2 min to 5.1 min (both of those: bands at 158 k-points) on 16 vCPUs (Intel Xeon), summing to 20 min.", "BoltzTraP2, band interpolation and Boltzmann transport, 3 runs (20 atoms, 30 bands): from 61 s (1,281 irreducible k-points) to 1.7 min (1,579 irreducible k-points) on 4 vCPUs (AMD EPYC), summing to 4.3 min.", "BoltzTraP2, band interpolation and search for valleys (20 atoms, 30 bands, 638 irreducible k-points): 11 s on 4 vCPUs (AMD EPYC).", "Together these used 7.8 vCPU-hours."]}}